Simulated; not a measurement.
{"formula": "Ba(O2)2", "space_group": "C2/c", "property": "magnetic moments under pressure", "method": {"name": "r²SCAN, from cells of slightly less and more volume with the shape and atoms relaxed, at 0 K", "program": "dft", "known_error": "In our tests of r²SCAN on three strongly magnetic metals, the net moment's fall with pressure was within 12% of the measured one in two of them, but three times too small in YFe₂, and in 29 crystals whose d ln m/d ln V was 1 or more, another meta-GGA found no magnetic order in half, and typically differed by a factor of two in the rest."}, "notes": ["The remaining notes are on the crystal's structure and ground state.", "r²SCAN can give a metal moments that are too large, or that the real one lacks, and can choose the wrong order."], "caution": "Some of these results are doubtful; see the notes after them.", "structure": {"cell": {"a": 5.113, "b": 8.391, "c": 6.74, "beta": 91.89}, "sites": [["Ba", "4e", 0, 0.149, 0.25], ["O", "8f", 0.0636, 0.1685, 0.6617], ["O", "8f", 0.0909, 0.4586, 0.0419]], "relaxed_in": "r²SCAN", "starting_structure": "a calculated one from the Alexandria database"}, "values": {"log_moment_slope_with_log_volume": 0.05, "hydrostatic_bulk_modulus_GPa": 51.2}, "ground_state": {"method": "r²SCAN", "program": "dft", "energy_above_hull_meV_per_atom": 58, "magnetic_order": "ferromagnetic", "kind_of_order_is_decided_in_this_method": false}, "notes_on_the_results": {"notes": ["With 2% less and more volume (steps of 0.02 in ln V), and the shape and atoms relaxed, in the same magnetic order, the pressure changes by +1.07 and −0.98 GPa, which is a bulk modulus of 51.2 GPa. Each 1% of volume changes a by 0.51%, b by 0.27% and c by 0.23%, and the angles too.", "The integral of the spin density's size, which is 0.42 μB per atom, changes by −0.10% when squeezed and by +0.10% when stretched, so d ln m/d ln V is 0.05. The net moment doesn't change.", "Its elastic constants didn't settle whether the structure is mechanically stable, and these results are for it with its symmetry kept.", "The remaining notes are on the crystal's structure and ground state.", "The magnetic order is undecided, since the lowest states are too close to rank with confidence.", "The crystal's O₂ or O₃ groups have unpaired electrons, which r²SCAN spreads into a band. The superoxides of K, Rb and Cs are really insulators (Kováčik et al., 2012, arXiv:1206.1423), and this crystal may well be one too."]}, "run_times": {"this_property": ["r²SCAN relaxation in a fixed cell, 9 runs (10 atoms, 576 k-points, spin-polarised): from 23 s (2 steps) to 53 s (6 steps) on 16 vCPUs (AMD EPYC), summing to 5.5 min."]}}